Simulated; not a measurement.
{"material": "amorphous SiO₂/largely crystalline HfO₂ with an oxide layer of 75% Gd and 25% Ge", "family": "dipole layers between amorphous silica and largely crystalline hafnia", "design": {"dopant": "Ge", "codopant": "Gd", "share": 75}, "added_cations_1e14_per_cm2": {"Gd": 5.44, "Ge": 1.81}, "method": "Learned potentials made this structure. NEP89 quenched the two films, and PET-MAD relaxed them, and then, with every mass set to 25 u, melted the middle of the stack at 5000 K, held it at 3200 K for 4.5 ps, cooled it to 1400 K in 9 ps and then to 100 K, and relaxed it. r²SCAN in VASP at 420 eV (PAW, Γ point, dipole correction) then relaxed it for up to 12 steps, towards 0.12 eV/Å. Atoms tagged 0 stayed where the potentials put them, and those tagged 2 moved as one body. A threshold shift is the vacuum step of a blank, which is the same stack with a layer of HfO₂, less this stack's. The learned potential is poor for open 4f shells, so it melted Y in place of Gd, and only the DFT relaxation tells the two apart. There Gd is trivalent, with its 4f electrons held in the core, so their levels are left out of the gap. Our DFT code has no PAW file of Eu, Gd or Yb with 4f in the core, so VASP calculated these cells. The undoped ones are our DFT code's.", "check_against_measurements": "This method missed its check: for six elements, differences between mean shifts were 0.32 V off, where 0.25 was allowed and predicting no change gives 0.44. That supports a large change's direction, and not its size. The other quantities are unchecked. Measured with Gd alone, in other stacks: about −0.35 V from a cap of unknown dose, though +0.11 V without the gate's silicon overlayer (Caraveo-Frescas et al., Applied Physics Letters, 2012). No measured shift was compared for Ge.", "limits": "There is no silicon channel, gate metal or fixed charge, and the layer was put at the interface by hand. The potentials have no explicit long-range electrostatics. PET-MAD's energies favour large dipoles more than r²SCAN's do, so it probably exaggerates differences between layers. The slab's free faces can set its gap. The melt's height is fixed by an assumed volume for each oxide, which the added thickness mostly repeats.", "note": "This is one small glass. Its step scatters from glass to glass by 0.6 to 1.2 V, depending on the layer, so only the mean of many is a prediction. A state's shares are of its weight inside VASP's PAW spheres, and another division would give other shares.", "zero_of_the_shifts": "The blank only adds HfO₂ to HfO₂, which should shift nothing, yet its vacuum step lies 0.26 ± 0.05 V from that of the stack with no layer, for an unknown cause. So the zero of these shifts is unsure by about that much, and those from the blank were mostly more negative than the measured ones.", "threshold_shift_of_all_cells_V": {"mean": -0.382, "standard_error": 0.074, "cells": 127, "mean_from_the_stack_with_no_layer": -0.122}, "r2SCAN": {"vacuum_step_hafnia_less_silica_eV": -1.528, "slab_gap_eV": 4.452, "highest_filled_state_shares": {"O": 0.93, "Si": 0.0, "Hf": 0.05, "Gd": 0.02, "Ge": 0.0}, "lowest_empty_state_shares": {"O": 0.21, "Si": 0.01, "Hf": 0.65, "Gd": 0.07, "Ge": 0.06}, "threshold_shift_V": -0.249, "largest_force_left_eV_per_angstrom": 0.071, "dopants": {"Gd": {"effective_coordination_number": 5.32, "oxygen_bond_angstrom": 2.276, "share_of_its_oxygens_on_Si": 0.57, "share_of_its_oxygens_on_Hf": 0.63}, "Ge": {"effective_coordination_number": 3.94, "oxygen_bond_angstrom": 1.754, "share_of_its_oxygens_on_Si": 0.38, "share_of_its_oxygens_on_Hf": 0.38}}, "Si_O_Si_bridges": 37, "oxygens_on_one_Si": 22, "O_O_bonds": 0}, "structure_from_the_learned_potentials": {"cell_angstrom": [10.5, 10.5, 30.0], "elements": "O O Si O Si Si Si O O O O Si O O O O O O O Si O Si O Si O Si Si O O Si O Si O O O O O Si O O Si O Si Si O O Si O O O O Si Si O O O Si O Si O O O O O O O O Si O Si Si O O O O O Hf O O Hf Hf Hf O O Hf O O O O O Hf O O Hf Hf Hf Hf O O O O O Hf O Hf O O O Hf O O O O O O O Hf Hf Hf Hf Hf O Hf Hf O O O O O O Hf O O Hf O O O Hf O O Hf O O O O O Gd O O O Gd O O Gd O O O Gd O Gd O O Ge Gd Ge", "tags": "101011100100100101101010100100100100001110111010000001001110011101100010112121111111211222211212121111211221211222221111112121111111211112211111111111111111111111111", "positions_angstrom": [[4.369, 9.346, 12.093], [4.858, 1.587, 7.8], [4.886, 6.682, 9.701], [4.294, 5.002, 6.878], [0.37, 3.231, 11.83], [4.244, 0.803, 14.492], [5.045, 6.012, 14.515], [9.667, 4.363, 6.283], [8.791, 8.791, 8.426], [3.45, 1.257, 10.125], [9.619, 6.216, 7.946], [8.195, 3.984, 6.904], [4.074, 5.621, 10.599], [8.882, 0.385, 5.332], [7.023, 5.058, 6.548], [10.304, 3.153, 10.304], [2.601, 3.229, 6.067], [3.756, 1.318, 15.9], [8.198, 1.121, 12.838], [2.325, 1.642, 6.168], [10.355, 7.51, 12.931], [7.65, 1.052, 6.177], [4.307, 6.078, 15.942], [9.894, 7.629, 8.683], [2.13, 2.706, 18.102], [5.708, 5.776, 7.135], [1.197, 8.036, 6.407], [0.56, 9.508, 11.477], [0.794, 8.129, 8.004], [0.125, 5.529, 6.852], [5.702, 7.611, 10.735], [8.999, 10.402, 8.432], [2.305, 1.253, 7.771], [5.765, 4.431, 17.732], [0.942, 1.291, 5.425], [7.701, 0.554, 7.729], [5.988, 5.991, 8.723], [3.509, 1.893, 8.678], [6.969, 8.628, 12.777], [4.763, 6.994, 13.217], [5.594, 3.236, 14.043], [0.524, 9.231, 5.554], [5.518, 8.248, 12.231], [3.566, 7.794, 18.634], [1.026, 1.797, 12.364], [8.339, 3.732, 8.5], [0.588, 6.829, 14.273], [3.242, 3.494, 8.687], [4.696, 9.592, 7.244], [5.389, 7.23, 6.474], [7.774, 2.646, 6.125], [4.857, 0.524, 6.542], [4.173, 8.086, 7.151], [7.744, 2.872, 10.83], [3.883, 7.493, 8.645], [3.593, 0.827, 5.559], [8.861, 2.669, 9.678], [2.038, 6.286, 13.915], [0.551, 7.902, 11.458], [1.544, 5.079, 7.512], [6.196, 0.616, 5.644], [8.418, 9.314, 15.059], [6.216, 3.034, 15.51], [10.055, 7.382, 10.279], [0.556, 6.672, 5.786], [9.096, 1.004, 9.652], [1.504, 4.346, 11.952], [10.387, 0.167, 5.912], [2.803, 8.039, 6.291], [2.924, 4.26, 7.282], [8.083, 2.619, 12.381], [10.269, 0.291, 7.522], [5.053, 2.839, 21.335], [8.478, 1.28, 21.813], [6.052, 4.582, 22.845], [9.814, 1.034, 17.726], [1.777, 6.329, 23.821], [8.278, 5.863, 16.945], [9.495, 3.455, 12.771], [1.484, 6.258, 20.172], [10.226, 6.398, 16.949], [6.228, 9.833, 18.525], [5.01, 6.338, 21.409], [8.386, 8.19, 21.81], [9.462, 1.08, 23.599], [4.258, 9.218, 18.198], [2.99, 1.107, 20.128], [6.05, 1.082, 22.852], [8.248, 2.83, 23.946], [3.107, 8.08, 23.783], [6.94, 6.334, 22.226], [8.685, 3.204, 16.657], [2.998, 4.628, 19.915], [1.777, 9.826, 23.825], [4.064, 8.081, 22.002], [6.941, 2.831, 22.227], [1.633, 2.854, 20.104], [8.246, 6.324, 23.942], [7.816, 6.138, 20.363], [5.466, 10.247, 14.571], [10.228, 3.037, 19.132], [10.071, 6.08, 19.071], [9.464, 4.58, 23.586], [7.112, 8.008, 18.659], [0.166, 2.832, 17.092], [3.103, 1.078, 23.772], [0.026, 2.822, 22.883], [9.685, 9.763, 19.806], [6.94, 9.832, 22.23], [8.449, 4.296, 21.865], [2.543, 6.306, 21.97], [8.246, 9.826, 23.952], [0.025, 6.328, 22.886], [0.024, 9.826, 22.895], [6.05, 8.082, 22.853], [0.737, 4.575, 24.659], [4.054, 4.577, 21.91], [4.028, 1.08, 21.899], [6.324, 6.494, 17.188], [9.088, 4.523, 19.983], [2.91, 5.71, 12.184], [0.495, 1.189, 20.609], [9.462, 8.08, 23.595], [8.95, 7.845, 19.682], [3.105, 4.582, 23.771], [4.693, 6.655, 18.475], [5.451, 1.373, 18.363], [2.506, 9.799, 21.971], [3.047, 8.065, 20.157], [0.932, 4.766, 17.094], [6.7, 2.733, 17.572], [4.996, 9.802, 21.356], [0.737, 1.08, 24.668], [9.134, 1.164, 19.74], [6.016, 8.252, 16.299], [6.987, 3.543, 13.197], [0.526, 4.576, 20.831], [1.776, 2.827, 23.819], [0.736, 8.074, 24.666], [7.256, 10.392, 20.12], [1.244, 9.801, 20.197], [7.144, 0.15, 16.944], [7.736, 2.908, 19.474], [2.595, 2.878, 21.972], [4.616, 4.554, 13.786], [0.956, 2.275, 15.323], [8.911, 9.616, 12.966], [4.77, 1.989, 13.482], [2.804, 0.386, 13.719], [0.609, 7.777, 15.603], [8.255, 4.527, 14.995], [0.482, 7.907, 20.601], [9.652, 8.146, 17.769], [3.307, 0.814, 17.928], [2.225, 6.881, 18.18], [10.052, 5.703, 14.85], [1.588, 9.907, 18.246], [2.681, 10.376, 11.466], [6.592, 5.928, 14.976], [3.319, 4.892, 17.63], [2.023, 7.282, 11.352], [0.155, 10.338, 14.342], [6.78, 9.597, 15.534], [10.284, 9.748, 16.548], [1.192, 1.161, 14.033]]}, "structure_after_r2SCAN": {"cell_angstrom": [10.5, 10.5, 30.0], "elements": "O O Si O Si Si Si O O O O Si O O O O O O O Si O Si O Si O Si Si O O Si O Si O O O O O Si O O Si O Si Si O O Si O O O O Si Si O O O Si O Si O O O O O O O O Si O Si Si O O O O O Hf O O Hf Hf Hf O O Hf O O O O O Hf O O Hf Hf Hf Hf O O O O O Hf O Hf O O O Hf O O O O O O O Hf Hf Hf Hf Hf O Hf Hf O O O O O O Hf O O Hf O O O Hf O O Hf O O O O O Gd O O O Gd O O Gd O O O Gd O Gd O O Ge Gd Ge", "tags": "101011100100100101101010100100100100001110111010000001001110011101100010112121111111211222211212121111211221211222221111112121111111211112211111111111111111111111111", "positions_angstrom": [[4.376, 9.565, 11.946], [4.858, 1.587, 7.8], [4.891, 6.712, 9.706], [4.294, 5.002, 6.878], [0.236, 3.543, 11.849], [4.13, 1.141, 14.412], [4.858, 6.374, 14.501], [9.667, 4.363, 6.283], [8.791, 8.791, 8.426], [3.432, 1.283, 10.13], [9.619, 6.216, 7.946], [8.195, 3.984, 6.904], [3.998, 5.755, 10.652], [8.882, 0.385, 5.332], [7.023, 5.058, 6.548], [10.224, 3.255, 10.334], [2.601, 3.229, 6.067], [3.628, 1.674, 15.813], [8.075, 1.48, 13.01], [2.325, 1.642, 6.168], [10.274, 7.758, 12.926], [7.65, 1.052, 6.177], [4.104, 6.491, 15.909], [9.894, 7.629, 8.683], [1.894, 3.125, 18.102], [5.708, 5.776, 7.135], [1.197, 8.036, 6.407], [0.298, 9.701, 11.336], [0.794, 8.129, 8.004], [0.125, 5.529, 6.852], [5.702, 7.682, 10.706], [8.999, 10.402, 8.432], [2.305, 1.253, 7.771], [5.579, 4.843, 17.679], [0.942, 1.291, 5.425], [7.701, 0.554, 7.729], [5.988, 5.991, 8.723], [3.509, 1.893, 8.678], [6.908, 8.828, 12.717], [4.618, 7.294, 13.156], [5.425, 3.59, 13.985], [0.524, 9.231, 5.554], [5.475, 8.436, 12.145], [3.354, 8.209, 18.608], [0.914, 2.17, 12.467], [8.339, 3.732, 8.5], [0.481, 7.124, 14.295], [3.242, 3.494, 8.687], [4.696, 9.592, 7.244], [5.389, 7.23, 6.474], [7.774, 2.646, 6.125], [4.857, 0.524, 6.542], [4.173, 8.086, 7.151], [7.661, 2.934, 10.813], [3.883, 7.493, 8.645], [3.593, 0.827, 5.559], [8.816, 2.695, 9.7], [1.926, 6.554, 13.927], [0.425, 8.103, 11.441], [1.544, 5.079, 7.512], [6.196, 0.616, 5.644], [8.284, 9.675, 15.016], [6.041, 3.418, 15.461], [10.052, 7.384, 10.276], [0.556, 6.672, 5.786], [9.068, 1.035, 9.654], [1.327, 4.714, 11.906], [10.387, 0.167, 5.912], [2.803, 8.039, 6.291], [2.924, 4.26, 7.282], [7.94, 2.922, 12.394], [10.269, 0.291, 7.522], [4.801, 3.286, 21.303], [8.212, 1.703, 21.776], [5.799, 5.027, 22.792], [9.573, 1.439, 17.759], [1.524, 6.773, 23.769], [8.071, 6.269, 16.947], [9.331, 3.818, 12.727], [1.255, 6.685, 20.149], [10.014, 6.801, 16.948], [6.029, 10.255, 18.438], [4.768, 6.78, 21.375], [8.131, 8.637, 21.769], [9.209, 1.524, 23.546], [4.067, 9.628, 18.19], [2.755, 1.552, 20.109], [5.797, 1.526, 22.799], [7.995, 3.274, 23.893], [2.853, 8.525, 23.73], [6.687, 6.779, 22.174], [8.476, 3.608, 16.664], [2.751, 5.056, 19.905], [1.524, 10.27, 23.772], [3.824, 8.524, 21.972], [6.687, 3.275, 22.174], [1.4, 3.272, 20.097], [7.993, 6.768, 23.889], [7.608, 6.58, 20.342], [5.371, 10.613, 14.456], [10.004, 3.457, 19.131], [9.852, 6.515, 19.053], [9.211, 5.025, 23.534], [6.913, 8.429, 18.621], [-0.064, 3.207, 17.125], [2.849, 1.522, 23.72], [-0.228, 3.266, 22.83], [9.468, 10.186, 19.803], [6.687, 10.276, 22.177], [8.195, 4.729, 21.818], [2.306, 6.747, 21.937], [7.992, 10.27, 23.9], [-0.229, 6.772, 22.833], [-0.229, 10.27, 22.842], [5.796, 8.526, 22.801], [0.484, 5.02, 24.606], [3.806, 5.023, 21.877], [3.789, 1.525, 21.872], [6.131, 6.919, 17.171], [8.87, 4.959, 19.955], [2.792, 6.002, 12.187], [0.261, 1.616, 20.6], [9.209, 8.525, 23.542], [8.736, 8.284, 19.643], [2.851, 5.026, 23.718], [4.481, 7.069, 18.433], [5.264, 1.777, 18.304], [2.264, 10.231, 21.935], [2.835, 8.478, 20.129], [0.681, 5.143, 17.09], [6.517, 3.15, 17.537], [4.742, 10.248, 21.343], [0.484, 1.525, 24.616], [8.909, 1.576, 19.734], [5.848, 8.686, 16.287], [6.804, 3.889, 13.108], [0.284, 5.015, 20.81], [1.523, 3.271, 23.767], [0.483, 8.519, 24.614], [7.014, 10.791, 20.066], [1.011, 10.23, 20.19], [6.976, 0.583, 16.879], [7.513, 3.336, 19.446], [2.356, 3.32, 21.943], [4.433, 4.905, 13.778], [0.775, 2.33, 15.49], [8.801, 9.941, 12.879], [4.611, 2.347, 13.408], [2.714, 0.639, 13.663], [0.479, 8.103, 15.602], [8.061, 4.912, 14.952], [0.266, 8.334, 20.582], [9.445, 8.566, 17.733], [3.09, 1.242, 17.876], [2.004, 7.291, 18.17], [9.905, 6.036, 14.871], [1.374, 10.312, 18.246], [2.559, 10.418, 11.432], [6.4, 6.335, 14.975], [3.101, 5.288, 17.592], [1.98, 7.658, 11.402], [0.102, 10.528, 14.23], [6.655, 9.998, 15.481], [10.125, 10.181, 16.502], [1.102, 1.403, 14.054]]}, "run_times": ["melt and quench of 2 cells with the learned potential PET-MAD, 64 runs (165 atoms): 3,140 to 6,475 s each on 4 vCPUs (AMD EPYC, Intel Xeon).", "r²SCAN relaxation in VASP, 128 runs (165 atoms): 1,196 to 7,557 s each on 16 vCPUs (AMD EPYC, Intel Xeon).", "HSE06 single point in VASP, 4 runs (165 atoms): 1,632 to 2,377 s each on 16 vCPUs (AMD EPYC)."]}